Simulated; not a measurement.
{"defect": "a dangling bond on Si, backed by three N", "passivant": "P in place of the Si", "place": "1.0 Å into the amorphous Si₃N₄ from interface 2, the N face, (000-1), of GaN under Si₃N₄", "stack": "Si₃N₄ on the polar faces of GaN", "series": ["one dangling bond's passivants (at H168, a dangling bond on Si, backed by three N) in a stack of Si₃N₄ on the polar faces of GaN, by the passivant", "P in place of the Si on the dangling bonds in a stack of Si₃N₄ on the polar faces of GaN", "P in place of the X (X is the site's own atom), at the dangling bond that H168 leaves in a stack of Si₃N₄ on the polar faces of Al₀.₂₅Ga₀.₇₅N, and in stacks of the same bonding, by the channel's share of Al"], "model": "The clean cell has 292 atoms and is 11.5 × 11.5 Å in the plane. It repeats 12 Å of GaN and 11 Å of amorphous Si₃N₄, with no vacuum. In the plane the GaN has r²SCAN's lattice constant (a = 3.184 Å). The film is one small network of about 3.0 g/cm³, which stands in for the glass. 10% of its atoms are H, which its band edges and permittivity leave out. Interface 1 has 13 Ga–N bonds to the film. Interface 2 has seven N–Si bonds to the film, with three threefold N atoms left unbonded to it. Both faces' bonding was chosen by counting electrons, to fill every bond and to offset the crystal's polarisation. In r²SCAN the highest filled level, which lies mostly on N in the film, is 0.4 eV over the channel's valence edge. The cell has one twofold N atom, five fourfold N atoms and one fivefold Si atom. The cell is one of 48 networks that were annealed by switching bonds under a model of springs, with 21 H atoms on chosen sorts of site. The learned potential PET-MAD relaxed the lowest, and r²SCAN chose among eight for a low energy, a clean gap, a small field in the channel and a usual density. The cell was aged until 47 anneals and pushes with PET-MAD proposed nothing that r²SCAN put 0.01 eV lower. r²SCAN then relaxed its atoms and its period. A real interface has many local structures, and this is only one.", "method": "Plane-wave PAW DFT in our DFT code, with waves that fade out about a cutoff of 510 eV and end at 561, the one k-point (¼, ¼, ¼) and 0.01 eV of Gaussian smearing. The meta-GGA r²SCAN and the screened hybrid HSE06 each relaxed all the atoms, at a fixed lattice. The learned potential PET-MAD, which knows no charge, relaxed 12 starts of the bare defect and 15 with the passivant, and proposed their forms. Rough neutral single points, and then the relaxed states' orbitals, suggested which charges could be stable with the Fermi level between about 0.0 and 4.8 eV on HSE06's scale below. No charge past ±4 was tried, nor past ±2 in a cell that differs from the clean one only by an O atom or an added H. r²SCAN relaxed the likeliest forms, and any that were built by rule, with the charge +1, 0 or −1 when bare and +2, +1, 0, −1 or −2 with the passivant. HSE06 relaxed the lowest of them, and further starts. Each charge's lowest state was then solved again with a free spin and a search for lower electronic states. A charge counts only if it stays at the defect, and its periodic images are removed by this study's own solution of Komsa and Pasquarello's model for layered dielectrics. The single points are only of the charges that HSE06 holds. So small a cell can't show a shallow level. A layer's band edges are calculated apart, in the same functional on a k-mesh, and lined up by the potential at its inner atoms. They are the bulk material's, and lack a thin layer's confinement, though a monolayer's are those of the lone sheet. A crystal's have r²SCAN's shift from spin–orbit coupling, which nothing else has, and a glass's lie in the tails of its bands. No energy has vibrations or temperature.", "known_errors": "Against 10 measured activation energies of H₂'s reaction with dangling bonds and of the H's loss, with zero-point terms, HSE06 was 0.35 eV off on average (16% of their size). That missed our marks, but beat predicting no change between like cases. The others' mean misses were: HISS 0.36 eV (17%), r²SCAN 0.39 eV (18%). At the Si and Ge of a channel, its barriers counted from H₂ in the gas were on average 0.33 eV too low (21%), and its energies to free an H atom 0.48 eV too high (18%). Some of the measured barriers count from H₂ dissolved in the oxide, which could move that first error by 0.1 eV (6%) either way. Those are all in Si, SiGe, SiC or SiO₂, and no other material's, passivant's or step's energy was checked. r²SCAN's anharmonic X–H stretches were on average 2.6% from 12 measured ones, some of them on free surfaces. That failed our check, as it did no better between like cases than predicting no change. Against 10 measured levels of dangling bonds at Si and SiC under SiO₂, HSE06 was 0.58 eV off on average (28% of the gap). That failed our check, as it did no better between like cases than predicting no change. On Si its +1/0 levels were on average 0.31 eV too low (28%), and its 0/−1 levels 0.13 eV too high (12%). On SiC those of a C adatom over a second-layer C, which may not be the measured centre, were 2.01 eV too high (62%). On the hollow site, which was tried afterwards, its +1/0 level was 0.43 eV too low (13%), and its 0/−1 level 0.92 eV too high (28%). Against 46 measured levels of main-group defects in bulk crystals, placed in the middle of such stacks' channels, HSE06 gave a value for 43, and was 0.13 eV off on average (7% of the gap). That missed our marks, but beat predicting no change between like cases. Against 24 measured levels of transition metals placed likewise, HSE06 was 0.18 eV off on average (13% of the gap). That passed our check. Against 9 measured levels in insulators, which are less surely assigned, HSE06 gave a value for 7, and was 0.54 eV off on average (8% of the insulator's calculated gap), mostly too low. That missed our marks, but beat predicting no change between like cases. Against 36 measured valence offsets at insulators, HSE06 was 0.73 eV off on average (36% of their size), mostly too low. That missed our marks, but beat predicting no change between like cases. HSE06's isotropic hyperfine couplings were a median of 22% from 9 measured ones. That missed our marks, but beat predicting no change between like cases. This stack's HSE06 barrier for holes from amorphous Si₃N₄ into GaN, at its (0001) face, is 0.10 eV (23%) over the median of 4 laboratories' measurements, which span 1.6 eV. This stack's HSE06 barrier for holes from GaN into amorphous Si₃N₄, at its (000-1) face, is 0.51 eV (11% of the latter layer's calculated gap) under the median of 2 laboratories' measurements. At the nitride's K centre (a dangling bond on Si with three N behind it), HSE06 had the neutral's spin on that Si, as measured, at 6 of 6 sites, and the measured negative U at 2 of 6 sites (with no value at 1). The mean of its two levels was 1.22 eV too low (27% of the gap). This is no independent check. A 4×4 k-mesh moved r²SCAN's formation energies of seven defects by up to 0.03 eV (about 1%) in a stack on Si that is 12 Å wide, and a Si vacancy's by 0.18 eV (about 5%) in one of 11 Å. The search for forms had one round unless the method says two, and it can miss a lower one, above all in a glass. After one round, a harder search put some charge over 0.1 eV lower in r²SCAN in 18 of 70 random defects, by 0.55 eV on average (19% of those formation energies) and up to 1.3. After two, a third round did so in 8 of 50 others, by 0.47 eV on average (23% of those formation energies) and up to 1.0. A state with fewer than two unpaired electrons had our DFT code's light search for lower electronic states, and its standard one lowered none of 180 such states. In 139 defects, VASP's r²SCAN levels on the same structures differed by 0.02 eV on average (0.8% of the first layer's HSE06 gap). In 73 cases drawn at random, a wider search from another seed found a passivated form over 0.1 eV lower in r²SCAN for 21, by up to 3.44 eV (74% of its binding energy). In 69 cases, VASP's r²SCAN binding energy on the same structures differed by 0.03 eV on average (0.5%).", "notes": ["In HSE06 the valence band of amorphous Si₃N₄ reaches into the gap of GaN, to 0.31 eV, so a level or a Fermi level under that lies in that band.", "At a level outside the gap of GaN, one of the two charges would in time give its carrier to those bands. It stays at the defect here, since this thin cell's gap is wider or its own atoms hold it.", "Bare: The defect may have further levels in its own layer's wider gap, since a charge whose orbital lies in the bands of GaN can't be kept on it here.", "With the passivant: In r²SCAN charge +2 lies 0.36 eV lower, by its relaxation alone, once the defect has moved to a site nearby, which isn't counted here.", "With the passivant: The defect may have further levels in its own layer's wider gap, since a charge whose orbital lies in the bands of GaN can't be kept on it here.", "With the passivant: A level within about 1 eV of an edge of amorphous Si₃N₄ may be that of a carrier which the glass traps by itself, beside the defect."], "conventions": "Edges, levels and orbitals count from each functional's own valence edge of GaN, where that layer comes nearest to the bare defect. A built-in field makes that edge vary with depth, which moves any energy that changes the charge. A binding energy is what it takes to remove the passivant, and a reaction energy is negative where passivation gives energy off. A solid element has its r²SCAN structure, a dense k-mesh, and no spin unless it's Cr, Mn, Fe, Co or Ni. An energy at an edge or at mid-gap has the Fermi level there in GaN, and each defect in its lowest held charge. Atoms keep their numbers in the clean stack, added ones follow those, and z runs across the layers. Each near atom is at its periodic image nearest the defect, so a bond may cross the cell's edge. An IAO charge is an atom's charge in our DFT code's intrinsic atomic orbitals.", "band_edges_eV": {"HSE06": {"GaN": {"valence": 0.0, "conduction": 3.21}, "amorphous Si₃N₄": {"valence": 0.31, "conduction": 4.76}}, "HISS": {"GaN": {"valence": 0.0, "conduction": 4.06}, "amorphous Si₃N₄": {"valence": 0.24, "conduction": 5.52}}, "TASK": {"GaN": {"valence": 0.0, "conduction": 3.11}, "amorphous Si₃N₄": {"valence": 0.4, "conduction": 4.91}}, "r²SCAN": {"GaN": {"valence": 0.0, "conduction": 2.36}, "amorphous Si₃N₄": {"valence": 0.4, "conduction": 3.95}}, "G₀W₀ from HSE06, in the bulk crystal, on HSE06's scale, with no like correction to the defect's levels": {"known_error": "G₀W₀'s edges aren't shown to be better than the hybrids'. It has no vertex terms or vibrations, its gap of Si is 1.41 eV, or 26% over the 1.12 measured at room temperature, and a start from r²SCAN made seven crystals' gaps 6 to 15% narrower.", "GaN": {"valence": -0.8, "conduction": 3.11}}}, "reaction_energy_at_mid-gap_eV": {"exchanging atoms with black P and Si": {"HSE06": 2.15, "HISS": 2.16, "r²SCAN": 2.01}}, "effect on the gap of GaN": {"bare, it has a deep level in the gap; with the passivant, it has a deep level in the gap": ["HSE06", "HISS", "TASK"], "bare, it has the charge +1 across the gap, as a fixed charge or an ionised donor; with the passivant, it has a deep level in the gap": ["r²SCAN"]}, "lowest_held_charges_as_the_Fermi_level_rises_through_that_gap": {"bare": {"HSE06": ["+1", "0"], "HISS": ["+1", "0", "−1"], "TASK": ["+1", "0", "−1"], "r²SCAN": ["+1"]}, "passivated": {"HSE06": ["+2", "0", "−1"], "HISS": ["+2", "+1", "0", "−1"], "TASK": ["+2", "+1", "0", "−1"], "r²SCAN": ["+2", "+1", "0"]}}, "charge_transition_levels_eV": {"bare": {"+1/0": {"HSE06": 3.06, "HISS": 3.36, "TASK": 2.65, "r²SCAN": 2.37}, "0/−1": {"HSE06": 3.23, "HISS": 3.79, "TASK": 3.09, "r²SCAN": 2.71}}, "passivated": {"+2/+1, which are never the lowest together in HSE06": {"HSE06": 1.43, "HISS": 1.65, "TASK": 0.76, "r²SCAN": 0.77}, "+2/0": {"HSE06": 1.41, "HISS": 1.74, "TASK": 0.91, "r²SCAN": 0.83}, "+1/0, which are never the lowest together in HSE06": {"HSE06": 1.4, "HISS": 1.82, "TASK": 1.06, "r²SCAN": 0.89}, "0/−1": {"HSE06": 3.12, "HISS": 3.46, "TASK": 3.05, "r²SCAN": 2.52}, "−1/−2": {"HSE06": 3.99, "HISS": 4.49, "TASK": 3.69, "r²SCAN": 3.41}}}, "agreement_of_the_functionals": {"all_give_the_reaction_with_the_elements_one_sign": true}, "bare_at_mid-gap_in_HSE06": [{"charge": "+1", "net_spin_moment_mu_B": 0, "atoms": [{"atom": "Si167", "bonds_angstrom": {"N259": 1.722, "N248": 1.754, "N8": 1.776, "N7": 1.936}, "bond_angles_degrees": [93.6, 105.9, 110.9, 113.9, 115.3, 115.9], "iao_charge": 1.46, "iao_charge_in_the_clean_stack": 1.28}], "new_bonds_angstrom": {"N7–Si167": 1.94}, "largest_move_of_a_host_atom_angstrom": {"within 5 Å": 1.27, "beyond": 0.14}, "included_correction_for_periodic_images_eV": 0.1}], "passivated_in_HSE06": [{"charge": "+2", "net_spin_moment_mu_B": 0, "atoms": [{"atom": "P293", "bonds_angstrom": {"N259": 1.613, "N248": 1.705, "N8": 1.718, "N7": 1.765}, "bond_angles_degrees": [95.9, 105.9, 109.8, 110.2, 116.1, 118.5], "iao_charge": 1.75}, {"atom": "Si189", "bonds_angstrom": {"N235": 1.643, "N257": 1.681, "N248": 1.869, "N179": 2.089}, "bond_angles_degrees": [77.5, 99.6, 110.5, 112.7, 124.4, 134.5], "iao_charge": 1.46, "iao_charge_in_the_clean_stack": 1.46}, {"atom": "N273", "bonds_angstrom": {"Si195": 1.626, "Si227": 1.66}, "bond_angles_degrees": [140.0], "iao_charge": -1.15, "iao_charge_in_the_clean_stack": -1.07}], "new_bonds_angstrom": {"N7–P293": 1.76, "N8–P293": 1.72, "N179–Si189": 2.09, "N248–P293": 1.7, "N259–P293": 1.61}, "broken_bonds_angstrom": {"Si189–N273": 3.35}, "largest_move_of_a_host_atom_angstrom": {"within 5 Å": 1.21, "beyond": 0.38}, "included_correction_for_periodic_images_eV": 0.37}, {"charge": "+1", "net_spin_moment_mu_B": 1, "atoms": [{"atom": "P293", "bonds_angstrom": {"N259": 1.654, "N8": 1.66, "N248": 1.708}, "bond_angles_degrees": [111.3, 112.4, 115.4], "iao_charge": 1.39}], "new_bonds_angstrom": {"N8–P293": 1.66, "N248–P293": 1.71, "N259–P293": 1.65}, "largest_move_of_a_host_atom_angstrom": {"within 5 Å": 0.14, "beyond": 0.08}, "hirshfeld_spins": {"P293": 0.5, "N248": 0.11, "N259": 0.1, "N8": 0.1}, "hyperfine_couplings_MHz": [{"atom": "P293", "isotope": "P-31", "isotropic": 1942.7, "principal_values": [1770.3, 1776.2, 2281.6]}, {"atom": "N248", "isotope": "N-14", "isotropic": 24.9, "principal_values": [18.6, 18.6, 37.6]}, {"atom": "N259", "isotope": "N-14", "isotropic": 23.5, "principal_values": [17.3, 17.5, 35.7]}, {"atom": "N8", "isotope": "N-14", "isotropic": 19.7, "principal_values": [13.8, 14.3, 31.1]}], "localised_orbitals": [{"eV": 2.45, "spin": "down", "filling": 0.0, "share_on_the_near_atoms": 0.91, "largest_shares": {"P293": 0.46, "N248": 0.11, "N259": 0.1, "N8": 0.09}}], "included_correction_for_periodic_images_eV": 0.1}, {"charge": "0", "net_spin_moment_mu_B": 0, "atoms": [{"atom": "P293", "bonds_angstrom": {"N8": 1.743, "N259": 1.753, "N248": 1.868}, "bond_angles_degrees": [103.0, 103.5, 106.8], "iao_charge": 0.99}], "new_bonds_angstrom": {"N8–P293": 1.74, "N248–P293": 1.87, "N259–P293": 1.75}, "largest_move_of_a_host_atom_angstrom": {"within 5 Å": 0.08, "beyond": 0.04}, "localised_orbitals": [{"eV": 0.66, "spin": "both", "filling": 1.0, "share_on_the_near_atoms": 0.82, "largest_shares": {"P293": 0.35, "N248": 0.12, "N259": 0.11, "N8": 0.09}}], "included_correction_for_periodic_images_eV": 0.0, "near_atoms_angstrom": {"P293": [0.0, 0.0, 0.0], "N8": [0.12, -0.17, 1.73], "N259": [-1.13, -1.26, -0.46], "N248": [1.62, -0.6, -0.71], "Si195": [-0.8, -1.53, -2.14], "N273": [-0.29, 0.01, -2.73], "Si189": [1.4, -0.84, -2.46], "Ga23": [-1.26, 1.13, 2.42], "Ga26": [1.83, 0.43, 2.46], "Ga20": [-0.31, -1.97, 2.4], "H163": [-0.7, 2.99, 0.89], "Si219": [3.24, -0.51, -0.07], "Si188": [-2.27, -2.49, 0.14], "H174": [2.24, 2.39, 0.93], "N5": [-2.96, 0.65, 1.9], "N235": [0.69, -2.41, -2.55], "N11": [-0.74, 2.94, 1.91]}}, {"charge": "−1", "net_spin_moment_mu_B": 1, "atoms": [{"atom": "P293", "bonds_angstrom": {"N259": 1.709, "N8": 1.773}, "bond_angles_degrees": [107.3], "iao_charge": 0.64}, {"atom": "Si189", "bonds_angstrom": {"N235": 1.663, "N248": 1.681, "N257": 1.715, "N179": 1.933}, "bond_angles_degrees": [80.9, 106.9, 112.2, 117.4, 118.6, 119.7], "iao_charge": 1.48, "iao_charge_in_the_clean_stack": 1.46}, {"atom": "N273", "bonds_angstrom": {"Si195": 1.645, "Si227": 1.661}, "bond_angles_degrees": [140.4], "iao_charge": -1.16, "iao_charge_in_the_clean_stack": -1.07}], "new_bonds_angstrom": {"N8–P293": 1.77, "N179–Si189": 1.93, "Si221–N248": 1.9, "Si223–N250": 2.17, "N259–P293": 1.71}, "broken_bonds_angstrom": {"Si189–N273": 3.57}, "largest_move_of_a_host_atom_angstrom": {"within 5 Å": 1.84, "beyond": 0.6}, "hirshfeld_spins": {"P293": 0.59, "N259": 0.11}, "hyperfine_couplings_MHz": [{"atom": "P293", "isotope": "P-31", "isotropic": 103.0, "principal_values": [-180.2, -146.1, 635.3]}, {"atom": "Ga23", "isotope": "Ga-69", "isotropic": 59.4, "principal_values": [53.7, 55.9, 68.6]}, {"atom": "Si188", "isotope": "Si-29", "isotropic": -16.4, "principal_values": [-19.9, -14.8, -14.5]}, {"atom": "N259", "isotope": "N-14", "isotropic": 6.3, "principal_values": [0.2, 0.9, 17.7]}], "localised_orbitals": [{"eV": 1.12, "spin": "up", "filling": 1.0, "share_on_the_near_atoms": 0.67, "largest_shares": {"N273": 0.47, "N283": 0.13}}, {"eV": 1.18, "spin": "down", "filling": 1.0, "share_on_the_near_atoms": 0.69, "largest_shares": {"N273": 0.48, "N283": 0.12, "P293": 0.07}}, {"eV": 2.17, "spin": "up", "filling": 1.0, "share_on_the_near_atoms": 0.9, "largest_shares": {"P293": 0.53, "N259": 0.15}}, {"eV": 4.37, "spin": "down", "filling": 0.0, "share_on_the_near_atoms": 0.85, "largest_shares": {"P293": 0.51, "N259": 0.1}}], "included_correction_for_periodic_images_eV": 0.13}, {"charge": "−2", "net_spin_moment_mu_B": 0, "atoms": [{"atom": "P293", "bonds_angstrom": {"N259": 1.813, "N8": 1.867}, "bond_angles_degrees": [102.2], "iao_charge": 0.18}, {"atom": "Si189", "bonds_angstrom": {"N235": 1.655, "N248": 1.674, "N257": 1.718, "N179": 1.945}, "bond_angles_degrees": [80.4, 107.4, 111.3, 117.3, 119.3, 119.5], "iao_charge": 1.49, "iao_charge_in_the_clean_stack": 1.46}, {"atom": "N273", "bonds_angstrom": {"Si195": 1.655, "Si227": 1.656}, "bond_angles_degrees": [139.8], "iao_charge": -1.16, "iao_charge_in_the_clean_stack": -1.07}], "new_bonds_angstrom": {"N8–P293": 1.87, "N179–Si189": 1.95, "Si221–N248": 1.86, "Si223–N250": 2.1, "N259–P293": 1.81}, "broken_bonds_angstrom": {"Si189–N273": 3.56}, "largest_move_of_a_host_atom_angstrom": {"within 5 Å": 1.88, "beyond": 0.59}, "localised_orbitals": [{"eV": 1.58, "spin": "both", "filling": 1.0, "share_on_the_near_atoms": 0.74, "largest_shares": {"N273": 0.5, "N283": 0.1, "P293": 0.08}}, {"eV": 3.65, "spin": "both", "filling": 1.0, "share_on_the_near_atoms": 0.88, "largest_shares": {"P293": 0.55, "N259": 0.09}}], "included_correction_for_periodic_images_eV": 0.49}], "higher_forms_with_the_passivant": {"charge +1": {"r²SCAN": [{"eV_higher": 0.38, "net_spin_moment_mu_B": 1, "new_bonds_angstrom": {"N8–P293": 1.68, "N179–Si189": 2.15, "N259–P293": 1.65}, "broken_bonds_angstrom": {"Si189–N273": 3.34}}, {"eV_higher": 0.99, "net_spin_moment_mu_B": 1, "new_bonds_angstrom": {"N7–P293": 1.82, "N8–P293": 1.72, "N248–P293": 1.65, "N259–P293": 1.62}, "broken_bonds_angstrom": {"Si189–N273": 3.5}}]}, "charge 0": {"r²SCAN": [{"eV_higher": 0.52, "net_spin_moment_mu_B": 0, "new_bonds_angstrom": {"N8–P293": 1.67, "N179–Si189": 1.93, "Si221–N248": 1.95, "N259–P293": 1.62}, "broken_bonds_angstrom": {"Si189–N273": 3.58}}]}, "charge −1": {"r²SCAN": [{"eV_higher": 0.31, "net_spin_moment_mu_B": 1, "new_bonds_angstrom": {"N8–P293": 1.8, "N179–Si189": 2.11, "N259–P293": 1.72}, "broken_bonds_angstrom": {"Si189–N273": 3.34}}, {"eV_higher": 0.96, "net_spin_moment_mu_B": 1, "new_bonds_angstrom": {"N8–P293": 1.78, "Si223–N250": 1.99, "N248–P293": 1.76}}]}, "charge −2": {"r²SCAN": [{"eV_higher": 0.91, "net_spin_moment_mu_B": 0, "new_bonds_angstrom": {"N8–P293": 1.9, "Si223–N250": 1.97, "N248–P293": 1.8}}]}}, "run_times": ["r²SCAN relaxation in our DFT code, 25 runs (291 to 292 atoms): 60 to 760 s each on 16 vCPUs (AMD EPYC, Intel Xeon, Intel Xeon 6975P-C).", "search of the defect's forms with the learned potential PET-MAD, 2 runs (291 atoms): 236 to 340 s each on 16 vCPUs (AMD EPYC, Intel Xeon).", "r²SCAN single point with a search for lower states in our DFT code, 9 runs (291 to 292 atoms): 124 to 1,081 s each on 16 vCPUs (AMD EPYC, Intel Xeon).", "r²SCAN rough single points on the proposed forms in our DFT code, 3 runs (291 atoms): 118 to 198 s each on 16 vCPUs (AMD EPYC).", "HSE06 relaxation in our DFT code, 4 runs (291 to 292 atoms): 488 to 694 s each on 16 vCPUs (AMD EPYC, Intel Xeon).", "HSE06 single point with a search for lower states in our DFT code (292 atoms): 599 s on 32 vCPUs (AMD EPYC).", "HSE06 relaxation in our DFT code, 3 runs (291 atoms): 21 to 39 s each on one H200.", "HSE06 single point with a search for lower states in our DFT code, 3 runs (291 atoms): 36 to 51 s each on one H200.", "HISS single point with a search for lower states in our DFT code, 3 runs (291 atoms): 60 to 78 s each on one H200.", "HISS single point with a search for lower states in our DFT code (292 atoms): 620 s on 32 vCPUs (AMD EPYC).", "TASK single point with a search for lower states in our DFT code, 9 runs (291 to 292 atoms): 135 to 615 s each on 16 vCPUs (AMD EPYC, Intel Xeon).", "HSE06 relaxation in our DFT code, 2 runs (291 atoms): 416 to 561 s each on 32 vCPUs (AMD EPYC).", "HSE06 single point with a search for lower states in our DFT code, 5 runs (291 atoms): 40 to 89 s each on one H100.", "HISS single point with a search for lower states in our DFT code, 5 runs (291 atoms): 56 to 77 s each on one H100."]}